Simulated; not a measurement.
{"material": "amorphous Si₃₇Ti₃₂Nb₃₁ oxide", "family": "optical oxide films and glasses", "design": {"base": "Ti", "second": "Nb", "second_percent": 31, "third": "Si", "third_percent": 37, "fourth": null, "fourth_percent": 0}, "nominal_atomic_percent": {"Nb": 9.83, "O": 68.3, "Si": 11.73, "Ti": 10.14}, "method": "One cell of this glass, which learned potentials quenched from the melt and DFT then relaxed. One cell's values scatter about the glass's. Springs kept the hot anions from pairing. So fast a quench leaves more disorder than a real glass has, and the composition may really crystallise or unmix. VASP then calculated the cells in r²SCAN+rVV10 at one k-point, without spin. A cell counts as relaxed if no force is over 0.15 eV/Å. A learned potential proposes how the ions follow a strain or a field, and directions in which it slides are pinned. That can leave one cell's modulus a fifth too high. The moduli are Voigt's averages, an upper bound. Neighbours are counted within 1.32 times the cation's usual distance to its three nearest anions, and their means are over the cations. The mean bond length averages each kind of bond's median. The formation energy is from the elements' crystals and molecules, whose runs had their own cutoff and k-meshes, with no correction. The electrons' responses are plain r²SCAN's. The spectrum is of independent electrons on a finer mesh, with the empty bands raised by HSE06's shift. Tauc's line is fitted where α is 30,000 to 200,000 per cm, and no gap is given where it ends well below the cells' lowest transitions. The index is at 633 nm, from ε∞ in a finite field, with that spectrum's dispersion.", "check_against_measurements": {"summary": "Against measurements on dense films and bulk glasses of oxides and oxynitrides, this method's mean error, and its root-mean-square error in a change, were: density 1% low and 5% (45 cases); Young's modulus 18% low and 21% (29 cases); index 1% high and 3% (34 cases); dielectric constant κ 3% low and 37% (76 cases); Tauc gap 13% low and 23% (31 cases, and 1 with no value). Over amorphous materials of all sorts, they were 1% high and 2% for 50 bond lengths, and 1% high and 13% for 53 coordination numbers. No formation energy or thermal conductivity was compared.", "properties": {"density": {"bar": "met", "least_change_taken_as_resolved": "12%"}, "Young's modulus": {"bar": "missed, with an error in a change of 21% (23% among films), against a bar of 11% and 64% for predicting no change", "least_change_taken_as_resolved": "26%"}, "refractive index": {"bar": "missed, with an error in a change of 4.1% among films, against a bar of 3.5% and 19% for predicting no change", "least_change_taken_as_resolved": "7%"}, "dielectric constant κ": {"bar": "missed, with an error in a change of 37% (45% among films), against a bar of 15% and 90% for predicting no change", "least_change_taken_as_resolved": "57%"}, "Tauc gap": {"bar": "missed, with an error in a change of 23%, against a bar of 9% and 39% for predicting no change", "least_change_taken_as_resolved": "26%"}, "mean bond length": {"bar": "missed, with an error in a change of 2.7% among films, against a bar of 2% and 22% for predicting no change", "least_change_taken_as_resolved": "4%"}, "mean coordination number": {"bar": "missed, with an error in a change of 13% (15% among films), against a bar of 10% and 69% for predicting no change", "least_change_taken_as_resolved": "17%"}}}, "atoms_in_the_cell": {"Nb": 10, "O": 71, "Si": 12, "Ti": 11}, "density_g_per_cm3": 3.678, "youngs_modulus_gpa": 83.155, "mean_coordination": 4.909, "mean_bond_length_angstrom": 1.826, "formation_energy_ev_per_atom": -3.02, "static_dielectric_constant": 19.161, "refractive_index": 2.053, "tauc_gap_ev": 4.152, "bulk_modulus_gpa": 60.721, "shear_modulus_gpa": 32.693, "electronic_dielectric_constant": 4.017, "hse06_gap_between_levels_at_gamma_ev": 4.187, "failures": [], "structure_from_the_learned_potential": {"cubic_cell_side_angstrom": 10.969, "positions_angstrom": {"Nb": [[0.615, 10.881, 0.29], [5.447, 4.409, 1.968], [4.118, 7.112, 9.445], [4.138, 6.243, 6.18], [2.829, 2.857, 4.96], [6.042, 2.262, 7.047], [2.623, 2.086, 1.309], [9.542, 1.801, 3.244], [0.071, 4.861, 4.63], [2.802, 6.344, 3.448]], "O": [[9.484, 2.153, 1.35], [4.387, 9.176, 2.306], [0.794, 10.028, 9.357], [10.015, 10.031, 0.749], [6.145, 1.049, 4.954], [3.668, 9.824, 9.195], [1.381, 5.093, 3.295], [10.435, 8.799, 4.858], [2.633, 2.803, 3.09], [9.475, 10.857, 3.242], [0.714, 2.463, 7.918], [2.211, 1.001, 5.196], [6.738, 3.37, 5.571], [10.719, 3.163, 3.827], [10.076, 0.149, 7.232], [3.189, 5.107, 7.317], [5.971, 7.6, 9.416], [3.732, 7.426, 4.729], [6.573, 8.537, 0.953], [4.983, 0.825, 7.69], [7.81, 1.172, 10.559], [9.009, 8.255, 2.473], [6.833, 5.352, 2.795], [3.852, 7.692, 0.174], [6.636, 9.619, 3.462], [4.235, 2.685, 6.104], [2.362, 0.961, 10.566], [2.065, 7.601, 2.345], [0.858, 0.991, 1.758], [9.289, 1.606, 5.192], [3.369, 2.818, 8.921], [1.455, 3.766, 5.863], [2.069, 5.761, 0.49], [9.546, 5.971, 8.886], [10.435, 1.232, 10.061], [3.77, 7.646, 7.504], [4.345, 5.284, 9.694], [8.481, 6.396, 0.878], [8.128, 10.26, 5.559], [8.399, 8.464, 10.061], [4.045, 3.285, 0.797], [2.123, 7.716, 9.408], [2.209, 0.317, 7.833], [5.164, 1.484, 10.246], [3.48, 0.526, 2.029], [6.049, 3.42, 8.475], [6.28, 4.208, 0.275], [6.233, 8.665, 6.193], [6.342, 10.147, 9.86], [8.826, 3.452, 10.055], [7.795, 7.422, 4.488], [1.751, 9.298, 6.158], [4.175, 5.725, 2.229], [10.542, 5.005, 0.339], [6.144, 0.102, 1.338], [10.945, 7.671, 7.215], [3.596, 4.911, 4.776], [6.032, 6.115, 6.211], [4.178, 10.183, 5.287], [0.073, 7.665, 0.185], [8.337, 7.194, 7.008], [7.679, 1.283, 7.275], [5.327, 3.022, 3.282], [7.764, 2.429, 3.225], [2.157, 9.873, 3.644], [1.999, 9.605, 0.968], [1.236, 4.723, 9.246], [1.188, 6.772, 5.046], [10.15, 5.356, 6.3], [9.641, 5.589, 3.556], [1.329, 3.223, 0.503]], "Si": [[6.518, 2.474, 4.251], [9.147, 2.031, 10.744], [6.367, 0.529, 10.747], [9.76, 6.52, 7.382], [0.607, 8.105, 5.766], [6.819, 8.666, 10.276], [8.805, 0.591, 6.328], [7.119, 7.325, 5.977], [1.077, 4.662, 10.857], [2.979, 9.976, 2.249], [2.582, 10.395, 5.115], [5.908, 9.603, 1.988]], "Ti": [[8.296, 6.482, 2.827], [9.037, 5.214, 10.446], [4.953, 3.564, 9.999], [2.073, 3.756, 8.004], [2.201, 9.273, 8.344], [3.652, 0.736, 8.993], [9.441, 8.246, 0.588], [8.932, 9.33, 4.034], [1.919, 7.564, 0.443], [5.981, 10.133, 5.149], [0.388, 0.794, 8.327]]}}, "structure_relaxed_by_dft": {"cubic_cell_side_angstrom": 10.976, "positions_angstrom": {"Nb": [[0.604, 10.885, 0.293], [5.449, 4.4, 1.97], [4.125, 7.116, 9.443], [4.15, 6.259, 6.182], [2.858, 2.89, 4.958], [6.047, 2.253, 7.059], [2.618, 2.093, 1.312], [9.554, 1.796, 3.246], [0.07, 4.864, 4.643], [2.813, 6.346, 3.44]], "O": [[9.494, 2.17, 1.352], [4.393, 9.181, 2.307], [0.791, 10.036, 9.378], [9.994, 10.054, 0.743], [6.152, 1.035, 4.945], [3.669, 9.832, 9.213], [1.394, 5.084, 3.313], [10.439, 8.8, 4.84], [2.644, 2.8, 3.084], [9.467, 10.861, 3.23], [0.714, 2.465, 7.919], [2.231, 1.022, 5.203], [6.767, 3.351, 5.587], [10.73, 3.16, 3.857], [10.088, 0.14, 7.235], [3.214, 5.111, 7.327], [5.976, 7.598, 9.429], [3.734, 7.431, 4.732], [6.581, 8.541, 0.951], [4.964, 0.821, 7.697], [7.803, 1.194, 10.572], [8.996, 8.254, 2.463], [6.848, 5.335, 2.79], [3.855, 7.709, 0.167], [6.648, 9.617, 3.472], [4.254, 2.691, 6.116], [2.355, 0.955, 10.565], [2.073, 7.609, 2.346], [0.853, 0.993, 1.761], [9.285, 1.583, 5.185], [3.353, 2.828, 8.93], [1.478, 3.775, 5.877], [2.068, 5.764, 0.49], [9.588, 6.0, 8.903], [10.432, 1.237, 10.069], [3.771, 7.658, 7.514], [4.335, 5.286, 9.714], [8.482, 6.397, 0.877], [8.131, 10.242, 5.564], [8.408, 8.47, 10.061], [4.037, 3.3, 0.8], [2.122, 7.727, 9.421], [2.203, 0.309, 7.846], [5.148, 1.482, 10.264], [3.476, 0.524, 2.014], [6.051, 3.407, 8.495], [6.283, 4.193, 0.279], [6.232, 8.658, 6.198], [6.349, 10.157, 9.867], [8.85, 3.47, 10.051], [7.795, 7.42, 4.482], [1.746, 9.317, 6.145], [4.189, 5.733, 2.222], [10.552, 5.016, 0.362], [6.15, 0.1, 1.342], [10.957, 7.693, 7.211], [3.61, 4.916, 4.78], [6.042, 6.108, 6.203], [4.178, 10.184, 5.287], [0.073, 7.669, 0.213], [8.347, 7.196, 7.016], [7.673, 1.255, 7.281], [5.324, 3.023, 3.307], [7.776, 2.429, 3.221], [2.158, 9.885, 3.643], [1.993, 9.606, 0.969], [1.226, 4.736, 9.245], [1.199, 6.779, 5.054], [10.166, 5.365, 6.312], [9.661, 5.6, 3.552], [1.326, 3.215, 0.48]], "Si": [[6.532, 2.467, 4.255], [9.147, 2.047, 10.753], [6.364, 0.536, 10.756], [9.777, 6.538, 7.393], [0.607, 8.121, 5.755], [6.826, 8.674, 10.28], [8.805, 0.57, 6.331], [7.132, 7.322, 5.977], [1.073, 4.666, 10.861], [2.979, 9.978, 2.247], [2.582, 10.419, 5.114], [5.92, 9.607, 1.995]], "Ti": [[8.3, 6.47, 2.822], [9.059, 5.232, 10.454], [4.951, 3.572, 10.009], [2.07, 3.777, 8.001], [2.204, 9.288, 8.362], [3.641, 0.752, 9.006], [9.446, 8.268, 0.587], [8.925, 9.335, 4.021], [1.924, 7.569, 0.44], [5.982, 10.129, 5.16], [0.377, 0.805, 8.338]]}}, "run_times": ["melt and quench on the learned potential PET-MAD-S 1.6 (with VASP's single points, to correct its pressure), 6 runs (98 to 104 atoms): 3,798 to 6,524 s each on 4 vCPUs (AMD EPYC, Intel Xeon).", "r²SCAN+rVV10 relaxation in VASP, 6 runs (98 to 104 atoms): 322 to 2,113 s each on 16 vCPUs (AMD EPYC, Intel Xeon).", "r²SCAN response to a field in VASP, 4 runs (101 to 104 atoms): 1,198 to 3,735 s each on 16 vCPUs (AMD EPYC, Intel Xeon).", "r²SCAN+rVV10 force constants in VASP, 4 runs (101 to 104 atoms): 598 to 1,355 s each on 16 vCPUs (AMD EPYC).", "r²SCAN+rVV10 elastic constants in VASP, 6 runs (98 to 104 atoms): 864 to 1,711 s each on 16 vCPUs (AMD EPYC, Intel Xeon).", "HSE06 levels in VASP, 4 runs (101 to 104 atoms): 181 to 373 s each on 16 vCPUs (AMD EPYC, Intel Xeon).", "r²SCAN optical spectrum in VASP, 4 runs (101 to 104 atoms): 536 to 1,890 s each on 16 vCPUs (AMD EPYC, Intel Xeon).", "r²SCAN response to a field in VASP (again, by damped steps, as the Born charges had missed their sum rule) (101 atoms): 3,184 s on 16 vCPUs (AMD EPYC)."]}